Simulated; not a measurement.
{"material": "ScPd on ZnO(10-10)", "family": "contacts to zinc oxide and gallium oxide", "design": {"semiconductor": "ZnO", "face": "(10-10)", "contact": "ScPd"}, "name": "ScPd on ZnO(10-10)", "semiconductor": "ZnO", "semiconductor_face": "(10-10)", "contact": "ScPd", "contact_structure": "relaxed from COD 1523179", "contact_space_group": "Pm-3m", "spin": "none, so any magnetic order is left out", "terminating_element": null, "segregated_element": null, "method": "Periodic cells of alternating semiconductor and contact, each with two interfaces and its own orientation of the contact, which takes the strain. The learned potential PET-MAD chose each cell's endings and arrangement. Our DFT code then relaxed all but the semiconductor's middle in r²SCAN (PAW, 480 eV). A barrier joins r²SCAN's Fermi level to the bulk's HSE06 band edges through the electrostatic potential in that middle, with spin–orbit coupling in the valence edge. It and the interface energy are means of the cell's two interfaces. The interface energy is against the bulk semiconductor and the strained contact, whose strain energy is the learned potential's, at the chemical potentials given, which are in the middle of any range that is left free, and against the pure element for any added atoms. That with no reservoir has each cell at the potentials that favour it least, of those that the two crystals allow. A relaxation has settled once its forces are under 0.12 eV/Å and the next step promises under 0.03 eV, or once they are under 0.35 eV/Å and two steps have gained under 0.03 eV.", "check_against_measurements": {"summary": "This method failed its comparison with measurements on such contacts. Against published electron barriers of 28 contacts on ZnO and β-Ga₂O₃, it was 0.57 eV off (root mean square), and 0.28 eV too low on average. The difference between two contacts was 0.75 eV off, which is worse than the 0.25 eV of predicting none, as it makes barriers vary with the metal far more than measured ones do. Compounds and interface energies are unchecked. That comparison came before the search was made to favour stoichiometric faces, and a rerun of most of its cases was still worse than predicting none. The calculated gaps of ZnO and β-Ga₂O₃ are only 2.50 and 4.19 eV, against a measured 3.35 (as quoted in Allen's thesis, University of Canterbury, 2008) and 4.88 (as quoted by Mock et al., Physical Review B 96, 245205, 2017), so hole barriers are probably too low. So these values are this method's, and aren't known to be a real contact's.", "properties": {}}, "notes": ["every interface is clean and at 0 K; the search lets the outer 3 to 4 Å of each crystal mix, which for a reactive metal can take up most or all of the contact, as that may be only 11 Å thick", "the search is short and can miss the lowest arrangement, and the barriers have no image lowering or band bending", "the k-mesh is shifted to leave out the zone's centre, so states at a band's very edge aren't sampled; a negative barrier means that the Fermi level lies in the band, and its size is rough", "VASP supplied the band edges' small steps from the k-mesh to the true extrema, and the spin–orbit shift", "in choosing the cells, any more or less O than a stoichiometric face has was priced at whichever end of the semiconductor's range of chemical potentials favours it least"], "caution": "Some of these results are doubtful; see the notes after them.", "electron_barrier_eV": -0.23, "hole_barrier_eV": 2.73, "hse06_band_gap_eV": 2.5, "interface_energy_J_per_m2": -2.89, "interface_energy_with_no_reservoir_J_per_m2": -1.45, "values_are": "means over the cells", "cells_without_a_result": 0, "barrier_standard_error_eV": 0.27, "barrier_standard_error_is": "from the 0.27 eV by which such a contact's cells usually scatter", "chemical_potentials_against_the_elements_eV": {"Zn": -1.64, "O": -1.64, "Sc": -0.93, "Pd": -0.93}, "cells": [{"contact_face": "(100)", "contact_strains_percent": [5.8, -1.7], "area_angstrom2": 67.7, "formula": "O70Pd25Sc31Zn66", "electron_barrier_eV": -0.23, "hole_barrier_eV": 2.73, "interface_energy_J_per_m2": -2.89, "rough_electron_barriers_at_the_semiconductors_upper_and_lower_faces_from_the_field_in_its_middle_eV": [-0.38, -0.08], "depth_of_the_deepest_atom_whose_bonding_differs_from_the_bulks_angstrom": 3.4, "k_mesh": [4, 4, 1], "largest_force_eV_per_angstrom": 0.103, "relaxation_settled": true, "thickest_mixed_layer_angstrom": 3.2, "contact_atoms": 56, "contact_atoms_over_3.6_angstrom_from_the_semiconductors": 28, "structure_from_the_learned_potential": {"lattice_angstrom": [[6.478, 0.0, 0.0], [0.0, 10.451, 0.0], [-2.39, -1.221, 39.205]], "species": ["Sc", "Sc", "Sc", "Sc", "Sc", "Sc", "Pd", "Pd", "Pd", "Pd", "Pd", "Pd", "Zn", "Zn", "Sc", "Sc", "Sc", "Sc", "O", "O", "O", "O", "O", "Zn", "O", "Sc", "Sc", "Zn", "Zn", "O", "O", "O", "Zn", "Zn", "O", "Zn", "O", "O", "O", "O", "Zn", "Zn", "Zn", "Zn", "O", "Zn", "Zn", "Zn", "Zn", "O", "O", "O", "O", "O", "O", "O", "Zn", "Zn", "Zn", "Zn", "Zn", "O", "Zn", "O", "Zn", "O", "Zn", "O", "Zn", "O", "Zn", "O", "Zn", "O", "Zn", "O", "Zn", "O", "Zn", "O", "Zn", "O", "Zn", "O", "Zn", "O", "Zn", "O", "Zn", "O", "Zn", "O", "Zn", "O", "Zn", "O", "Zn", "O", "Zn", "O", "Zn", "O", "Zn", "O", "Zn", "O", "Zn", "O", "Zn", "O", "Zn", "O", "Zn", "O", "Zn", "O", "Zn", "O", "Zn", "O", "Zn", "O", "Zn", "O", "O", "Zn", "Zn", "Zn", "Zn", "O", "O", "O", "Zn", "Zn", "O", "O", "O", "Zn", "O", "Zn", "O", "Sc", "Zn", "Sc", "Zn", "O", "Zn", "O", "Zn", "O", "Sc", "O", "O", "Zn", "O", "Sc", "Sc", "Sc", "Sc", "O", "Zn", "Pd", "Pd", "Pd", "Pd", "Pd", "Pd", "Pd", "Sc", "Sc", "Sc", "Sc", "Sc", "Sc", "Pd", "Pd", "Pd", "Pd", "Pd", "Pd", "Sc", "Sc", "Sc", "Sc", "Sc", "Sc", "Pd", "Pd", "Pd", "Pd", "Pd", "Pd"], "cartesian_positions_angstrom": [[3.225, 3.022, -17.214], [6.461, 2.986, -17.177], [3.228, 9.954, -16.899], [6.459, 6.607, -16.842], [6.459, 9.887, -16.845], [3.22, 6.617, -16.839], [4.83, 4.838, -15.615], [1.612, 4.814, -15.606], [1.552, 1.156, -15.477], [4.902, 1.146, -15.469], [1.712, 8.478, -15.202], [4.721, 8.428, -15.128], [3.232, 2.912, -14.617], [6.463, 3.064, -14.566], [3.241, 10.277, -13.47], [3.258, 5.491, -13.326], [0.006, 9.955, -13.314], [6.442, 5.952, -13.296], [0.012, 8.003, -12.817], [3.227, 3.502, -12.644], [0.003, 3.559, -12.629], [1.605, 0.447, -12.218], [4.883, 0.472, -12.211], [4.437, 7.902, -12.179], [4.823, 5.841, -12.119], [4.878, 2.544, -12.108], [1.591, 2.537, -12.092], [1.902, 7.556, -12.009], [1.622, 5.348, -10.557], [4.83, 8.376, -10.274], [1.618, 3.181, -10.232], [1.634, 8.4, -10.227], [4.854, 5.181, -10.214], [1.627, 10.332, -10.208], [4.855, 3.146, -10.215], [4.853, 10.324, -10.197], [0.035, 5.759, -9.388], [0.001, 0.588, -9.378], [3.239, 0.594, -9.37], [3.202, 5.751, -9.366], [6.462, 7.743, -9.355], [3.241, 7.731, -9.272], [0.018, 2.565, -9.232], [3.216, 2.57, -9.232], [6.471, 8.428, -7.514], [0.016, 5.208, -7.467], [-0.001, 10.399, -7.447], [3.223, 5.198, -7.447], [3.239, 10.412, -7.437], [3.241, 8.441, -7.467], [0.001, 3.224, -7.437], [3.238, 3.216, -7.431], [1.614, 0.607, -6.559], [4.861, 5.832, -6.568], [4.862, 0.609, -6.559], [1.616, 5.846, -6.544], [1.607, 7.822, -6.528], [4.866, 7.809, -6.525], [4.862, 2.59, -6.493], [1.616, 2.586, -6.49], [4.858, -0.001, -4.653], [4.86, 8.472, -4.688], [4.859, 5.236, -4.662], [4.858, 3.254, -4.667], [1.619, -0.001, -4.652], [1.618, 8.474, -4.687], [1.619, 5.234, -4.651], [1.619, 3.252, -4.666], [3.239, 7.846, -3.74], [3.239, 5.866, -3.74], [3.239, 2.62, -3.74], [3.239, 0.64, -3.74], [6.478, 7.846, -3.74], [6.478, 5.866, -3.74], [6.478, 2.62, -3.74], [6.478, 0.64, -3.74], [6.478, 0.008, -1.87], [6.478, 8.479, -1.87], [6.478, 5.233, -1.87], [6.478, 3.253, -1.87], [3.239, 0.008, -1.87], [3.239, 8.479, -1.87], [3.239, 5.233, -1.87], [3.239, 3.253, -1.87], [4.858, 7.846, -0.935], [4.858, 5.866, -0.935], [4.858, 2.62, -0.935], [4.858, 0.64, -0.935], [1.619, 7.846, -0.935], [1.619, 5.866, -0.935], [1.619, 2.62, -0.935], [1.619, 0.64, -0.935], [1.619, 0.008, 0.935], [1.619, 8.479, 0.935], [1.619, 5.233, 0.935], [1.619, 3.253, 0.935], [4.858, 0.008, 0.935], [4.858, 8.479, 0.935], [4.858, 5.233, 0.935], [4.858, 3.253, 0.935], [6.478, 7.846, 1.87], [6.478, 5.866, 1.87], [6.478, 2.62, 1.87], [6.478, 0.64, 1.87], [3.239, 7.846, 1.87], [3.239, 5.866, 1.87], [3.239, 2.62, 1.87], [3.239, 0.64, 1.87], [3.239, 0.008, 3.74], [3.239, 8.479, 3.74], [3.239, 5.233, 3.74], [3.239, 3.253, 3.74], [6.478, 0.008, 3.74], [6.478, 8.479, 3.74], [6.478, 5.233, 3.74], [6.478, 3.253, 3.74], [1.602, 7.836, 4.635], [1.622, 5.866, 4.693], [1.641, 2.568, 4.543], [1.624, 0.608, 4.702], [4.876, 7.823, 4.64], [4.863, 5.841, 4.733], [4.825, 2.594, 4.595], [4.861, 0.624, 4.72], [1.674, 3.28, 6.399], [1.646, 10.386, 6.542], [4.892, 10.407, 6.572], [1.603, 5.25, 6.553], [4.924, 5.239, 6.611], [4.692, 3.247, 6.548], [1.542, 8.42, 6.578], [4.939, 8.428, 6.585], [6.444, 2.661, 6.788], [3.239, 7.778, 7.138], [0.045, 0.793, 7.363], [3.257, 5.855, 7.474], [3.264, 0.487, 7.541], [3.138, 2.536, 7.496], [0.05, 5.715, 7.633], [6.454, 7.751, 7.749], [2.085, 2.454, 9.172], [0.331, 1.351, 9.318], [3.255, 5.955, 9.401], [3.32, 0.458, 9.635], [0.418, 5.778, 9.757], [4.928, 1.619, 9.748], [0.954, 8.352, 10.024], [1.32, 10.277, 10.119], [5.054, 7.531, 10.209], [4.032, 9.228, 10.45], [2.183, 3.262, 11.036], [4.082, 3.881, 11.274], [0.502, 2.158, 11.332], [2.388, 6.781, 11.459], [3.027, 1.342, 11.629], [4.976, 2.111, 11.781], [1.203, 0.412, 12.117], [4.713, 5.414, 12.265], [4.28, 9.208, 12.405], [5.645, 0.206, 12.438], [0.451, 7.776, 12.522], [0.837, 5.155, 12.727], [2.633, 7.161, 14.045], [2.498, 3.539, 14.272], [5.638, 3.554, 14.36], [2.504, 10.332, 14.468], [5.512, 7.124, 14.419], [5.711, 0.101, 14.587], [0.854, 5.327, 15.527], [0.846, 8.705, 15.71], [0.884, 1.879, 15.71], [4.028, 5.257, 15.713], [4.055, 1.822, 15.765], [4.052, 8.728, 15.914], [2.438, 3.609, 17.404], [2.436, 10.507, 17.492], [2.415, 6.945, 17.359], [5.714, 3.61, 17.403], [5.724, 10.513, 17.418], [5.703, 6.943, 17.403], [0.836, 1.817, 18.926], [0.831, 8.73, 18.984], [0.835, 5.285, 18.982], [4.079, 1.819, 18.95], [4.077, 8.736, 19.07], [4.073, 5.295, 19.012], [2.462, 3.652, 20.579], [2.451, 10.427, 20.573], [2.448, 6.99, 20.598], [5.684, 3.65, 20.577], [5.696, 10.442, 20.533], [5.695, 6.983, 20.589]]}, "structure_relaxed_in_r2scan": {"lattice_angstrom": [[6.478, 0.0, 0.0], [0.0, 10.451, 0.0], [-2.359, -1.202, 39.231]], "species": ["Sc", "Sc", "Sc", "Sc", "Sc", "Sc", "Pd", "Pd", "Pd", "Pd", "Pd", "Pd", "Zn", "Zn", "Sc", "Sc", "Sc", "Sc", "O", "O", "O", "O", "O", "Zn", "O", "Sc", "Sc", "Zn", "Zn", "O", "O", "O", "Zn", "Zn", "O", "Zn", "O", "O", "O", "O", "Zn", "Zn", "Zn", "Zn", "O", "Zn", "Zn", "Zn", "Zn", "O", "O", "O", "O", "O", "O", "O", "Zn", "Zn", "Zn", "Zn", "Zn", "O", "Zn", "O", "Zn", "O", "Zn", "O", "Zn", "O", "Zn", "O", "Zn", "O", "Zn", "O", "Zn", "O", "Zn", "O", "Zn", "O", "Zn", "O", "Zn", "O", "Zn", "O", "Zn", "O", "Zn", "O", "Zn", "O", "Zn", "O", "Zn", "O", "Zn", "O", "Zn", "O", "Zn", "O", "Zn", "O", "Zn", "O", "Zn", "O", "Zn", "O", "Zn", "O", "Zn", "O", "Zn", "O", "Zn", "O", "Zn", "O", "Zn", "O", "O", "Zn", "Zn", "Zn", "Zn", "O", "O", "O", "Zn", "Zn", "O", "O", "O", "Zn", "O", "Zn", "O", "Sc", "Zn", "Sc", "Zn", "O", "Zn", "O", "Zn", "O", "Sc", "O", "O", "Zn", "O", "Sc", "Sc", "Sc", "Sc", "O", "Zn", "Pd", "Pd", "Pd", "Pd", "Pd", "Pd", "Pd", "Sc", "Sc", "Sc", "Sc", "Sc", "Sc", "Pd", "Pd", "Pd", "Pd", "Pd", "Pd", "Sc", "Sc", "Sc", "Sc", "Sc", "Sc", "Pd", "Pd", "Pd", "Pd", "Pd", "Pd"], "cartesian_positions_angstrom": [[3.217, 3.004, -17.196], [6.451, 2.99, -17.186], [3.216, 9.932, -16.891], [6.449, 6.613, -16.835], [6.446, 9.875, -16.83], [3.212, 6.628, -16.826], [4.808, 4.792, -15.65], [1.617, 4.808, -15.622], [1.552, 1.208, -15.523], [4.879, 1.234, -15.515], [1.691, 8.434, -15.205], [4.743, 8.41, -15.158], [3.211, 2.907, -14.568], [6.468, 3.094, -14.561], [3.231, 10.254, -13.463], [3.274, 5.538, -13.369], [-0.001, 9.921, -13.346], [6.432, 6.134, -13.396], [0.029, 8.059, -12.643], [3.215, 3.594, -12.612], [0.003, 3.522, -12.619], [1.611, 0.437, -12.216], [4.872, 0.463, -12.21], [4.427, 7.922, -12.137], [4.861, 5.866, -12.172], [4.856, 2.534, -12.175], [1.606, 2.528, -12.133], [1.922, 7.6, -11.949], [1.638, 5.342, -10.564], [4.827, 8.396, -10.218], [1.622, 3.187, -10.252], [1.636, 8.424, -10.15], [4.871, 5.183, -10.294], [1.627, 10.346, -10.234], [4.854, 3.147, -10.254], [4.852, 10.34, -10.232], [0.036, 5.759, -9.404], [-0.0, 0.608, -9.384], [3.24, 0.616, -9.372], [3.234, 5.75, -9.375], [6.461, 7.745, -9.355], [3.245, 7.733, -9.255], [0.014, 2.592, -9.269], [3.224, 2.599, -9.259], [6.471, 8.433, -7.489], [0.018, 5.212, -7.499], [-0.001, 10.406, -7.482], [3.231, 5.2, -7.476], [3.24, 10.42, -7.469], [3.242, 8.448, -7.435], [0.001, 3.224, -7.446], [3.238, 3.216, -7.433], [1.614, 0.608, -6.56], [4.866, 5.831, -6.566], [4.863, 0.612, -6.56], [1.62, 5.843, -6.549], [1.606, 7.824, -6.528], [4.869, 7.812, -6.522], [4.864, 2.591, -6.506], [1.615, 2.586, -6.504], [4.859, 0.0, -4.668], [4.86, 8.473, -4.673], [4.859, 5.234, -4.674], [4.858, 3.252, -4.666], [1.619, 0.0, -4.666], [1.618, 8.474, -4.674], [1.619, 5.233, -4.666], [1.619, 3.251, -4.666], [3.239, 7.846, -3.74], [3.239, 5.866, -3.74], [3.239, 2.62, -3.74], [3.239, 0.64, -3.74], [6.478, 7.846, -3.74], [6.478, 5.866, -3.74], [6.478, 2.62, -3.74], [6.478, 0.64, -3.74], [6.478, 0.008, -1.87], [6.478, 8.479, -1.87], [6.478, 5.233, -1.87], [6.478, 3.253, -1.87], [3.239, 0.008, -1.87], [3.239, 8.479, -1.87], [3.239, 5.233, -1.87], [3.239, 3.253, -1.87], [4.858, 7.846, -0.935], [4.858, 5.866, -0.935], [4.858, 2.62, -0.935], [4.858, 0.64, -0.935], [1.619, 7.846, -0.935], [1.619, 5.866, -0.935], [1.619, 2.62, -0.935], [1.619, 0.64, -0.935], [1.619, 0.008, 0.935], [1.619, 8.479, 0.935], [1.619, 5.233, 0.935], [1.619, 3.253, 0.935], [4.858, 0.008, 0.935], [4.858, 8.479, 0.935], [4.858, 5.233, 0.935], [4.858, 3.253, 0.935], [6.478, 7.846, 1.87], [6.478, 5.866, 1.87], [6.478, 2.62, 1.87], [6.478, 0.64, 1.87], [3.239, 7.846, 1.87], [3.239, 5.866, 1.87], [3.239, 2.62, 1.87], [3.239, 0.64, 1.87], [3.239, 0.008, 3.74], [3.239, 8.479, 3.74], [3.239, 5.233, 3.74], [3.239, 3.253, 3.74], [6.478, 0.008, 3.74], [6.478, 8.479, 3.74], [6.478, 5.233, 3.74], [6.478, 3.253, 3.74], [1.612, 7.84, 4.683], [1.617, 5.866, 4.655], [1.645, 2.57, 4.564], [1.626, 0.608, 4.689], [4.868, 7.822, 4.682], [4.858, 5.835, 4.703], [4.82, 2.601, 4.613], [4.863, 0.632, 4.704], [1.646, 3.277, 6.396], [1.655, 10.358, 6.544], [4.903, 10.394, 6.574], [1.567, 5.27, 6.54], [4.858, 5.262, 6.623], [4.677, 3.239, 6.536], [1.602, 8.406, 6.586], [4.919, 8.43, 6.576], [6.423, 2.679, 6.838], [3.276, 7.85, 7.501], [0.06, 0.796, 7.362], [3.194, 5.795, 7.46], [3.271, 0.507, 7.53], [3.119, 2.561, 7.493], [-0.002, 5.716, 7.568], [6.46, 7.703, 7.694], [2.091, 2.423, 9.175], [0.348, 1.308, 9.329], [2.904, 6.145, 9.344], [3.345, 0.494, 9.628], [0.37, 5.839, 10.011], [4.95, 1.655, 9.735], [1.049, 8.311, 9.922], [1.344, 10.235, 10.134], [4.858, 7.542, 10.051], [4.144, 9.343, 10.499], [2.196, 3.247, 11.04], [4.099, 3.882, 11.253], [0.527, 2.119, 11.319], [2.503, 6.906, 11.575], [3.047, 1.352, 11.619], [5.005, 2.121, 11.762], [1.24, 0.394, 12.117], [4.713, 5.382, 12.258], [4.341, 9.234, 12.416], [5.678, 0.24, 12.483], [0.26, 7.579, 12.243], [0.914, 5.144, 12.716], [2.574, 7.17, 14.131], [2.536, 3.573, 14.309], [5.666, 3.604, 14.364], [2.543, 10.396, 14.538], [5.612, 7.148, 14.403], [5.752, 0.109, 14.641], [0.887, 5.324, 15.552], [0.89, 8.729, 15.745], [0.912, 1.904, 15.756], [4.069, 5.293, 15.7], [4.098, 1.867, 15.79], [4.096, 8.741, 15.907], [2.472, 3.631, 17.436], [2.484, 10.536, 17.526], [2.458, 6.967, 17.356], [5.735, 3.621, 17.434], [5.739, 10.526, 17.465], [5.726, 6.981, 17.391], [0.856, 1.838, 18.972], [0.856, 8.745, 19.004], [0.854, 5.314, 18.994], [4.101, 1.848, 18.986], [4.097, 8.751, 19.075], [4.097, 5.318, 19.028], [2.473, 3.682, 20.596], [2.475, 10.409, 20.605], [2.471, 7.013, 20.609], [5.717, 3.683, 20.596], [5.716, 10.433, 20.55], [5.713, 7.008, 20.591]]}}], "notes_on_the_results": {"notes": ["in cell 1 one or more of the contact's atoms have at least four O neighbours, as in their oxide, which the mixed layer's thickness can miss; the barrier is that of this reacted interface", "at electron barriers under 0.37 eV the Fermi level is inside r²SCAN's own conduction band, whose electrons may hold the barrier up", "in its cell the two crystals have mixed, so the interface isn't abrupt: the barrier there is that of the mixed layer found, and not of the contact's own crystal and face, and the interface energy includes the heat of that reaction, as far as this thin cell and short search let it go", "the search could add or remove atoms at the chemical potentials given, as if from a reservoir, and the interface energy includes what that gained; had the two crystals been their only source, with pure elements left over, the same cells would give −1.45 J/m², or less if those elements reacted in turn"]}, "run_times": ["structure search with the learned potential PET-MAD (192 atoms): 556 s on 16 vCPUs (Intel Xeon).", "r²SCAN relaxation in our DFT code (192 atoms): 235 s on 16 vCPUs (AMD EPYC).", "r²SCAN single point in our DFT code (192 atoms): 355 s on 60 vCPUs (AMD EPYC)."]}